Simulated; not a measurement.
{"material": "amorphous Ta₀.₉Lu₀.₁O₂.₄ on GaN", "family": "amorphous insulators on GaN and silicon carbide", "design": {"channel": "GaN", "host": "Ta", "guest": "Lu", "share": 0.1, "nitrogen": 0}, "what": "one cell of amorphous Ta₀.₉Lu₀.₁O₂.₄", "formula": "Lu3Ta27O72", "method": "Quenched from the melt with the learned potential PET-MAD, which also gave the vibrations, and relaxed with its cell in r²SCAN (our DFT code). The gap with vibrations is from one snapshot, so its difference from the gap at rest is noisy. A gap is at Γ. It passes over one filled level for every 20 anions, and up to as many empty ones that are spread over fewer than ten atoms. The optical permittivity is from r²SCAN in VASP.", "check_against_measurements": {"summary": "Barriers for holes were compared with 18 photoemission values from three groups, mostly of simple oxides on GaN. A change of insulator within one group's values was 0.63 eV off, against 1.03 eV for predicting no change, but among the metal oxides alone it was hardly better than predicting no change. Barriers for electrons failed the same check (1.6 eV off, no better than no change), and oxynitrides, the interface's own dipole and the other properties are unchecked.", "properties": {"barrier for holes": {"bar": "missed, with an error in a change of 0.63 eV, where 0.5 was allowed and predicting no change gives 1.03", "least_change_taken_as_resolved": "0.65 eV"}}, "failed": {"barrier for electrons": "an error in a change of 1.63 eV, against a bar of 0.50 and 1.60 for predicting no change"}}, "known_limit": "Against 12 measured cases on GaN and SiC, ten of this method's conduction edges were within about 0.8 eV, as often high as low. MgO's was about 3 eV too low, and that of an oxide of Al and Ti 1.5 eV too high. So a change in the barrier for electrons between insulators was no better than predicting none.", "caveats": ["By our own rule, a cell is partly crystallised if its cations' strongest Bragg peak is over half a perfect crystal's. Glassy ones have 0.15 to 0.4 of it, and some lie between.", "The hybrid's gaps of these glasses can miss those of real films by about 2 eV either way. Silica's is 9.9 eV against a measured 8.9 (Afanas'ev and Stesmans, 2000), and MgO's barriers on GaN are 2.3 eV for holes and 0.1 for electrons, against a measured 1.2 and 2.8 (Supardan and colleagues, 2019)."], "quench_ps": 13.8, "partly_crystallised": false, "density_g_cm3": 7.209, "optical_permittivity_zz": 4.005, "gap_ev": {"r2scan": 4.037, "hse06": 5.117, "dielectric_dependent_pbe0": 5.881, "dielectric_dependent_pbe0_with_vibrations": 5.437}, "cations": {"Lu": {"anions_around": 6.667, "median_bond_angstrom": 2.254}, "Ta": {"anions_around": 5.593, "median_bond_angstrom": 1.95}}, "largest_force_left_ev_angstrom": 0.044, "structure_from_learned_potential": {"lattice_angstrom": [[11.489, 0.0, 0.0], [0.0, 11.489, 0.0], [0.0, 0.0, 11.489]], "sites_fractional": [["O", 0.0373, 0.8598, 0.0412], ["O", 0.8439, 0.4503, 0.1794], ["O", 0.9911, 0.499, 0.9661], ["O", 0.37, 0.8548, 0.93], ["Ta", 0.9774, 0.7743, 0.6967], ["O", 0.4754, 0.0723, 0.9435], ["O", 0.6334, 0.5434, 0.1212], ["O", 0.3806, 0.8721, 0.3383], ["O", 0.8609, 0.6835, 0.0849], ["Ta", 0.684, 0.8904, 0.8115], ["Lu", 0.0281, 0.3493, 0.0847], ["Ta", 0.7263, 0.3374, 0.1714], ["O", 0.4858, 0.6251, 0.3382], ["O", 0.8784, 0.6279, 0.3261], ["Ta", 0.8473, 0.1056, 0.974], ["O", 0.786, 0.2218, 0.8748], ["O", 0.5925, 0.1394, 0.1408], ["Ta", 0.5379, 0.7895, 0.3167], ["O", 0.0246, 0.5217, 0.49], ["O", 0.228, 0.0947, 0.4093], ["O", 0.1594, 0.8391, 0.4454], ["O", 0.4451, 0.599, 0.9763], ["O", 0.3861, 0.5008, 0.1719], ["O", 0.5817, 0.2107, 0.7681], ["Ta", 0.4772, 0.7564, 0.9964], ["O", 0.5124, 0.4368, 0.4918], ["Ta", 0.9424, 0.5171, 0.8107], ["Ta", 0.4998, 0.464, 0.3164], ["O", 0.5679, 0.8103, 0.4788], ["O", 0.7447, 0.2201, 0.2964], ["O", 0.013, 0.1109, 0.0527], ["O", 0.6825, 0.7307, 0.2642], ["O", 0.8368, 0.3465, 0.5024], ["O", 0.2038, 0.323, 0.4772], ["Ta", 0.2525, 0.2389, 0.3274], ["Ta", 0.2423, 0.585, 0.2032], ["O", 0.7905, 0.0294, 0.3836], ["Lu", 0.0312, 0.3423, 0.5451], ["Ta", 0.7756, 0.6131, 0.1937], ["Ta", 0.7042, 0.0558, 0.2373], ["O", 0.3099, 0.5511, 0.5484], ["O", 0.1075, 0.5093, 0.1657], ["Ta", 0.6693, 0.3375, 0.8341], ["O", 0.7973, 0.4551, 0.836], ["O", 0.9814, 0.2008, 0.4207], ["Ta", 0.8323, 0.1699, 0.4581], ["Ta", 0.3345, 0.0173, 0.868], ["Ta", 0.6845, 0.4176, 0.5178], ["Ta", 0.3391, 0.3867, 0.5538], ["O", 0.8049, 0.0167, 0.121], ["O", 0.6624, 0.3999, 0.6745], ["O", 0.3543, 0.7872, 0.5744], ["O", 0.8224, 0.8288, 0.7561], ["O", 0.7407, 0.569, 0.5181], ["O", 0.4719, 0.7773, 0.1532], ["O", 0.5618, 0.7947, 0.7314], ["O", 0.4131, 0.3065, 0.0208], ["O", 0.6576, 0.3481, 0.0141], ["O", 0.0209, 0.2035, 0.844], ["O", 0.2635, 0.3783, 0.6969], ["O", 0.039, 0.9291, 0.682], ["O", 0.3625, 0.3721, 0.3604], ["Ta", 0.5516, 0.1457, 0.6176], ["Ta", 0.5093, 0.4506, 0.0344], ["O", 0.0338, 0.4078, 0.7311], ["Ta", 0.2379, 0.9414, 0.3514], ["O", 0.9251, 0.017, 0.8594], ["O", 0.289, 0.0709, 0.0481], ["O", 0.172, 0.9771, 0.8865], ["O", 0.4862, 0.026, 0.523], ["O", 0.7157, 0.0096, 0.9166], ["O", 0.5451, 0.3552, 0.192], ["O", 0.626, 0.7974, 0.9437], ["O", 0.5362, 0.4327, 0.8717], ["O", 0.9014, 0.6111, 0.6723], ["O", 0.1631, 0.3438, 0.9542], ["O", 0.931, 0.7732, 0.5325], ["O", 0.0052, 0.6861, 0.8434], ["O", 0.6265, 0.9939, 0.6857], ["O", 0.87, 0.1201, 0.6178], ["Ta", 0.1652, 0.2846, 0.807], ["Ta", 0.4345, 0.1589, 0.08], ["O", 0.1026, 0.1892, 0.6513], ["O", 0.1419, 0.275, 0.2234], ["O", 0.3702, 0.1694, 0.2378], ["O", 0.1265, 0.7031, 0.6402], ["Ta", 0.1221, 0.9922, 0.0463], ["O", 0.6604, 0.2172, 0.5196], ["Ta", 0.4908, 0.8798, 0.6108], ["Ta", 0.2334, 0.6958, 0.5201], ["O", 0.2259, 0.6424, 0.3542], ["Lu", 0.0391, 0.6767, 0.0302], ["O", 0.5968, 0.9421, 0.271], ["O", 0.6695, 0.439, 0.3369], ["O", 0.8454, 0.2497, 0.0898], ["O", 0.1677, 0.9542, 0.2093], ["Ta", 0.9938, 0.0849, 0.7209], ["O", 0.2816, 0.1704, 0.821], ["O", 0.3902, 0.9731, 0.7218], ["O", 0.4252, 0.2462, 0.5865], ["Ta", 0.8981, 0.6195, 0.4884], ["O", 0.2205, 0.7006, 0.0998]]}, "structure_after_r2scan": {"lattice_angstrom": [[11.45, 0.188, -0.068], [0.188, 11.469, 0.078], [-0.068, 0.078, 11.514]], "sites_fractional": [["O", 0.055, 0.8565, 0.0146], ["O", 0.8563, 0.4477, 0.1909], ["O", 0.9749, 0.5, 0.9691], ["O", 0.3611, 0.8583, 0.9065], ["Ta", 0.9784, 0.7707, 0.6954], ["O", 0.4782, 0.0661, 0.9443], ["O", 0.6536, 0.5197, 0.114], ["O", 0.3754, 0.8719, 0.3386], ["O", 0.8709, 0.6878, 0.0878], ["Ta", 0.6884, 0.8947, 0.8107], ["Lu", 0.0239, 0.3558, 0.0861], ["Ta", 0.729, 0.3447, 0.1679], ["O", 0.4732, 0.6242, 0.3227], ["O", 0.8699, 0.6388, 0.3305], ["Ta", 0.8447, 0.1086, 0.9787], ["O", 0.7877, 0.2218, 0.8702], ["O", 0.5768, 0.1216, 0.1504], ["Ta", 0.5328, 0.7908, 0.306], ["O", 0.0073, 0.5107, 0.4917], ["O", 0.2227, 0.0962, 0.4077], ["O", 0.155, 0.8464, 0.4422], ["O", 0.4599, 0.607, 0.9852], ["O", 0.3847, 0.4957, 0.1645], ["O", 0.5779, 0.2081, 0.7666], ["Ta", 0.4719, 0.7677, 0.9901], ["O", 0.508, 0.4291, 0.487], ["Ta", 0.9319, 0.5145, 0.8112], ["Ta", 0.4973, 0.4617, 0.3153], ["O", 0.5634, 0.7917, 0.4732], ["O", 0.7355, 0.2228, 0.2855], ["O", 0.0114, 0.1061, 0.0603], ["O", 0.6668, 0.7163, 0.2418], ["O", 0.8337, 0.3317, 0.5263], ["O", 0.1986, 0.3283, 0.4763], ["Ta", 0.2471, 0.2422, 0.3287], ["Ta", 0.2446, 0.5857, 0.2056], ["O", 0.7904, 0.0325, 0.396], ["Lu", 0.0293, 0.3331, 0.5534], ["Ta", 0.7853, 0.6109, 0.1911], ["Ta", 0.7046, 0.0586, 0.2481], ["O", 0.3173, 0.5571, 0.5418], ["O", 0.1081, 0.5184, 0.1611], ["Ta", 0.6616, 0.3349, 0.8321], ["O", 0.786, 0.4537, 0.8326], ["O", 0.9773, 0.1933, 0.4349], ["Ta", 0.8372, 0.1547, 0.492], ["Ta", 0.3434, 0.028, 0.8565], ["Ta", 0.6813, 0.408, 0.5198], ["Ta", 0.3349, 0.3901, 0.5503], ["O", 0.8039, 0.0256, 0.1298], ["O", 0.6457, 0.4013, 0.6742], ["O", 0.3507, 0.7998, 0.5829], ["O", 0.83, 0.8297, 0.7657], ["O", 0.7368, 0.5598, 0.5197], ["O", 0.4648, 0.8064, 0.1435], ["O", 0.5695, 0.7975, 0.7268], ["O", 0.4124, 0.3037, 0.0245], ["O", 0.6503, 0.3309, 0.0122], ["O", 0.0399, 0.2074, 0.8592], ["O", 0.2612, 0.3872, 0.6931], ["O", 0.0507, 0.9151, 0.6921], ["O", 0.3545, 0.3757, 0.3548], ["Ta", 0.5426, 0.1378, 0.6195], ["Ta", 0.5086, 0.4461, 0.035], ["O", 0.0294, 0.4067, 0.7365], ["Ta", 0.2309, 0.9453, 0.3449], ["O", 0.9329, 0.0223, 0.8697], ["O", 0.2875, 0.0624, 0.0398], ["O", 0.1691, 0.0068, 0.8624], ["O", 0.4996, 0.0196, 0.5105], ["O", 0.7202, 0.0105, 0.9191], ["O", 0.5469, 0.3534, 0.1934], ["O", 0.62, 0.8054, 0.9417], ["O", 0.5252, 0.4293, 0.8721], ["O", 0.8933, 0.6114, 0.6746], ["O", 0.1685, 0.3647, 0.9575], ["O", 0.9221, 0.7743, 0.5361], ["O", 0.0123, 0.6745, 0.8376], ["O", 0.6415, 0.9934, 0.6797], ["O", 0.8936, 0.1028, 0.6385], ["Ta", 0.1709, 0.2982, 0.815], ["Ta", 0.4289, 0.1532, 0.0808], ["O", 0.1144, 0.1894, 0.663], ["O", 0.1319, 0.2814, 0.2286], ["O", 0.3577, 0.1674, 0.2335], ["O", 0.1253, 0.6933, 0.6284], ["Ta", 0.1251, 0.9935, 0.0349], ["O", 0.6587, 0.2105, 0.5276], ["Ta", 0.4976, 0.8745, 0.5989], ["Ta", 0.2367, 0.7039, 0.5168], ["O", 0.2192, 0.6475, 0.354], ["Lu", 0.0466, 0.6719, 0.0245], ["O", 0.6079, 0.9343, 0.2871], ["O", 0.6675, 0.4409, 0.3404], ["O", 0.8496, 0.2572, 0.0842], ["O", 0.1625, 0.9535, 0.2], ["Ta", 0.0295, 0.0747, 0.746], ["O", 0.2975, 0.189, 0.8295], ["O", 0.4139, 0.0052, 0.7113], ["O", 0.4171, 0.2422, 0.578], ["Ta", 0.888, 0.6189, 0.4933], ["O", 0.2291, 0.7008, 0.0986]]}, "run_times": ["r²SCAN and HSE06 on the channel's crystal in our DFT code (4 atoms): 11 s on 16 vCPUs (Intel Xeon).", "melt, quench and vibrations of the glass with PET-MAD, 6 runs (102 atoms): 1,848 to 4,160 s each on 4 vCPUs (AMD EPYC).", "r²SCAN relaxation of the glass in our DFT code, 6 runs (102 atoms): 271 to 751 s each on 16 vCPUs (Intel Xeon).", "levels of the glass in our DFT code, once with HSE06 and twice with dielectric-dependent PBE0, 6 runs (102 atoms): 366 to 1,119 s each on 16 vCPUs (Intel Xeon).", "melt and quench of the insulator on the channel with PET-MAD, 10 runs (279 atoms): 1,160 to 2,276 s each on 16 vCPUs (AMD EPYC).", "r²SCAN relaxation of the stack in our DFT code, 10 runs (369 atoms): 397 to 1,451 s each on 16 vCPUs (Intel Xeon)."]}